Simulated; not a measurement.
{"formula": "Ca2LaSbO6", "space_group": "P2_1/c", "property": "refractive index and optical absorption", "method": {"name": "r²SCAN by independent particles, moved to HSE06's gap, without excitons, local fields, phonons or spin–orbit coupling", "program": "dft", "known_error": "In our tests on 54 crystals with direct gaps over 1.2 eV, it missed the refractive index measured below the gap by 3% on average, while Abbe numbers were about a quarter too high, and absorption near the edge was often only half the measured."}, "notes": ["If p, d or f levels of Sb form a band edge, spin–orbit coupling mixes them, which can brighten a weak or forbidden transition, though not one that parity forbids. r²SCAN misplaces the f levels of La, so the transitions from or to them are unreliable.", "The remaining notes are on the crystal's structure and ground state.", "A real form can lie above another if it is made at high pressure or temperature. DFT can also misrank two forms, as r²SCAN puts rutile above anatase, and hcp Co above bcc.", "The gap in r²SCAN is typically 20 to 30% too narrow, by our tests."], "structure": {"cell": {"a": 5.67, "b": 5.984, "c": 10.044, "beta": 124.73}, "sites": [["Ca", "4e", 0.2497, 0.0488, 0.737], ["La", "2a", 0, 0, 0], ["Sb", "2d", 0.5, 0, 0.5], ["O", "4e", 0.1551, 0.0756, 0.278], ["O", "4e", 0.2553, 0.6708, 0.046], ["O", "4e", 0.4191, 0.2249, 0.0838]], "relaxed_in": "r²SCAN", "starting_structure": "a calculated one from the Materials Project"}, "values": {"refractive_index_at_long_wavelengths": 1.89, "electronic_permittivity": 3.56, "refractive_index_at_589_nm": 1.92, "refractive_index_at_589_nm_by_polarisation": {"nearly perpendicular to the ab plane": 1.89, "at 4° from a": 1.92, "along b": 1.93}, "birefringence_at_long_wavelengths": 0.036, "birefringence_at_589_nm": 0.038, "abbe_number": 45, "onset_of_direct_absorption_at_1_per_μm_eV": 5.96, "onset_above_band_gap_eV": 0.61, "onset_of_direct_absorption_at_10_per_μm_eV": 6.4, "direct_absorption_at_589_nm_per_μm": 0, "efficiency_of_an_ideal_solar_cell_0.5_μm_thick_by_direct_absorption_percent": 0.0}, "ground_state": {"method": "r²SCAN", "program": "dft", "energy_above_hull_meV_per_atom": 64, "magnetic_order": "none"}, "notes_on_the_results": {"notes": ["Every transition is moved up by 1.10 eV, which makes the least direct gap 5.77 eV, as in HSE06. The band gap in HSE06 is 5.35 eV, and without phonons nothing is absorbed between the two.", "The transition across r²SCAN's least direct gap, at Γ, is forbidden or nearly so: its Kane energy 2|p|²/m is under 0.01 eV. The first transition at that point whose mean Kane energy is 1 eV or more lies 0.38 eV higher.", "The polarisations' onsets lie close together: their spread, from where one reaches 1 per μm to where all do, is 0.04 eV.", "Up to 13 eV, the mean ε₂, smoothed, has peaks of 4.9 at 8.4 eV and 5.7 at 9.7 eV.", "The onsets share the error of HSE06's gap. In our tests on crystals other than halides to which it gave 4 to 6 eV, HSE06 missed 14 measured band gaps by 0.4 eV on average, nearly always too narrow, and 28 edges of absorption by as much, either way.", "The remaining notes are on the crystal's structure and ground state.", "The crystal lies 64 meV per atom above another structure of this formula, one from the Materials Project in space group Pc."]}, "run_times": {"this_property": ["HSE06 single point with band energies (20 atoms, 24 k-points, bands at 3 k-points): 26 s on 16 vCPUs (Intel Xeon).", "r²SCAN single point with independent-particle optics, 2 runs (20 atoms, 75 k-points): 21 s (1 k-point for the optics, 82 empty bands) and 7.8 min (105 empty bands) on 4 vCPUs (AMD EPYC).", "Together these used 40 vCPU-minutes."]}}